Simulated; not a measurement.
{"formula": "Ca2La6CoRu", "space_group": "Fm-3m", "property": "Bader charges", "method": {"name": "r²SCAN, with Bader's analysis of the density", "program": "our DFT code", "known_error": "In our tests on over 100 crystals, our DFT code's and VASP's mean charges of an element differed by 0.01 e in the median, and by about 0.3 e at most, in perchlorates, where our DFT code's match a calculation with all the electrons."}, "notes": ["A Bader charge is not an oxidation state: in a salt it's usually smaller, and in an alloy it also counts how the atoms share the space.", "Our own script averages the atoms' charges, and gives any maximum of the density on a bond between two like atoms of a non-metal or metalloid to those atoms.", "Electrons between the atoms, as in an electride, count as an atom's unless the density has a maximum there.", "The remaining notes are on the crystal's structure and ground state.", "r²SCAN puts the magnetic metals Cr, Fe and Co too low in energy beside many of their compounds, so one that has been made can seem unstable, most of all where that element is among its competing phases."], "caution": "The crystal's structure or ground state is in some doubt; see the notes after the results.", "structure": {"cell": {"a": 11.217}, "sites": [["Ca", "8c", 0.25, 0.25, 0.25], ["La", "24e", 0.2476, 0, 0], ["Co", "4a", 0, 0, 0], ["Ru", "4b", 0.5, 0.5, 0.5]], "relaxed_in": "r²SCAN", "starting_structure": "a calculated one from the Alexandria database"}, "values": {"mean_charges_e": {"Ca": 0.58, "La": 0.42, "Co": -1.72, "Ru": -1.94}, "mean_basin_volumes_Å3": {"Ca": 29.3, "La": 38.8, "Co": 27.8, "Ru": 33.4}}, "ground_state": {"method": "r²SCAN", "program": "our DFT code", "energy_above_hull_meV_per_atom": 66, "magnetic_order": "ferromagnetic"}, "notes_on_the_results": {"notes": ["The remaining notes are on the crystal's structure and ground state.", "DFT often gives a metal weak moments that the real one lacks, so this one's may not be real."]}, "run_times": {"this_property": ["Our DFT code, r²SCAN single point with Bader charges (10 atoms, 7×7×7 k-mesh, spin-polarised): 81 s on 4 vCPUs (AMD EPYC)."]}}